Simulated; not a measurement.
{"formula": "Mg5Se4S", "space_group": "Immm", "property": "point defect", "of": {"defect": "S vacancy"}, "method": {"name": "r²SCAN supercell at one k-point, searched from several starting structures in PBEsol, corrected for its size, and set against HSE06's band edges", "program": "VASP 6.6.1, with our DFT code for the band edges and the permittivity, and pydefect 0.10.1 for the correction", "known_error": "Seven anion vacancies' levels were 0.6 eV from measured ones on average; formation energies were 0.5 eV off for Schottky and Frenkel pairs, nearly all in halides, and a like calculation of neutral oxygen vacancies was 0.8 eV off."}, "notes": ["Charges from +2 to 0 were calculated, in a supercell of 60 atoms whose images lie 11.5 Å apart. There, at one mean-value k-point, away from Γ, VASP relaxed seven defect structures with PBEsol, and then, with r²SCAN, the best at each charge that the defect held. A relaxation stops, often at its first step in the second functional, once it is predicted to gain under 4 meV more in the first or 8 meV in the second, and that gain is counted. One that runs out of steps may have up to 50 meV left. The size correction (after Kumagai and Oba) uses a static permittivity of 16.7 to 18.6 by axis.", "Aligned by the mean electrostatic potential, HSE06's valence-band top lies 0.33 eV below r²SCAN's, and its conduction-band bottom 0.10 eV below r²SCAN's, whose gap is 2.47 eV with the supercell's settings. Unless it is said below, a deep level stays put while those edges move, so its depth changes by that edge's shift.", "The remaining notes are on the crystal's structure and ground state.", "The gap in r²SCAN is typically 20 to 30% too narrow, by our tests."], "caution": "Some of these results are doubtful; see the notes after them.", "values": {"host_band_gap_eV": 2.69, "stable_charges": [2, 1, 0], "further_charges_may_be_stable": true, "transition_levels": [{"charges": "+2/+1", "above_valence_band_eV": 1.98, "below_conduction_band_eV": 0.72}, {"charges": "+1/0", "above_valence_band_eV": 2.23, "below_conduction_band_eV": 0.47}], "formation_energy_with_fermi_level_at_valence_band_top_eV": {"+2": -2.65, "+1": -0.67, "0": 1.55}, "formation_energy_with_fermi_level_in_mid_gap_eV": 0.04, "growth_for_these_energies": {"favours_the_defect": "most", "chemical_potentials_from_elements_at_0_K_eV": {"S": -3.35}, "in_equilibrium_with": ["the phases into which the crystal would decompose, in its place", "elemental Mg", "solid MgS from the Materials Project"]}, "opposite_growth": {"chemical_potentials_from_elements_at_0_K_eV": {"S": -0.44}, "in_equilibrium_with": ["the phases into which the crystal would decompose, in its place", "solid MgS from the Materials Project", "solid MgSe from the Materials Project", "solid MgSe₂ from the Materials Project"], "adds_to_formation_energy_eV": 2.91}, "unpaired_electrons": {"+2": 0, "+1": 1, "0": 0}, "capture_of_a_carrier": {"charge_before": 1, "captures": "hole", "zero_phonon_line_eV": 1.98, "relaxation_energy_eV": 0.74, "mean_phonon_energy_meV": 29, "huang_rhys_factor": 25.3, "classical_barrier_to_nonradiative_capture_eV": 0.52, "emission_peak_if_radiative_eV": 1.24, "emission_width_at_300_K_eV": 0.48}}, "structure": {"cell": {"a": 3.83, "b": 5.422, "c": 19.167}, "sites": [["Mg", "2a", 0, 0, 0], ["Mg", "4i", 0, 0, 0.2016], ["Mg", "4i", 0, 0, 0.4055], ["Se", "4j", 0.5, 0, 0.0991], ["Se", "4j", 0.5, 0, 0.302], ["S", "2d", 0.5, 0, 0.5]], "relaxed_in": "r²SCAN", "starting_structure": "a calculated one from the Alexandria database"}, "ground_state": {"method": "r²SCAN", "program": "our DFT code", "energy_above_hull_meV_per_atom": 17, "magnetic_order": "none"}, "notes_on_the_results": {"notes": ["At a charge of +2, its 6 nearest Mg (at first 2.64 to 2.71 Å away) move about 0.35 Å outwards. At a charge of +1, with one unpaired electron, its 6 nearest Mg (at first 2.64 to 2.71 Å away) move about 0.15 Å outwards. At a charge of 0, its 6 nearest Mg (at first 2.64 to 2.71 Å away) move about 0.05 Å inwards.", "These energies put the crystal 17 meV per atom above its competing phases of other formulas, which is within the functional's error, so it is taken as level with them, which narrows the chemical potentials' range or fixes them.", "At a charge of +1 the defect can capture a hole from the valence-band top, which frees 1.98 eV. The atoms then move, by 2.9 amu^½ Å in mass-weighted distance, and give 0.74 eV to phonons, so the emission peaks at 1.24 eV. Of that relaxation, 0.23 eV is the correction for the cell's size, mostly for the ions' polarisation beyond it. The motion and its forces are only those within the cell. By the forces that set off that motion, the phonons' mean energy is 29 meV, and so the Huang–Rhys factor is 25. That makes the band 0.35 eV wide at half its height in the cold, and 0.48 eV at 300 K. The two states' parabolas cross 0.52 eV up, which is the classical barrier to capture without light. Any error in HSE06's gap passes into these energies. Stiff modes rule the phonons' mean energy, so the Huang–Rhys factor is a lower bound. In our tests in GaN, this method's emission peaks were 0.15 to 0.9 eV too low.", "No run was made at a negative charge, since the search stops where PBEsol shows no level of the defect's own for more electrons, so such a state isn't ruled out.", "With the Fermi level less than 1.32 eV above the valence-band top its energy is below zero, so it would form until it had pushed the Fermi level back.", "HSE06 often makes so wide a gap too narrow, by a few tenths of an eV or, in the widest, by over 2 eV, so levels may lie further from one edge or both than is given, and one just inside the true gap may be missed. The edges' error also passes into the formation energies of charged states, and of those with a shallow or localised carrier."]}, "run_times": {"this_property": ["Our DFT code, r²SCAN single point (10 atoms, 48 k-points): 8 s on 4 vCPUs (AMD EPYC).", "Our DFT code, HSE06 single point with band energies (10 atoms, 64 k-points, bands at 1 k-point): 61 s on 16 vCPUs (AMD EPYC).", "Our DFT code, r²SCAN single point with band energies (10 atoms, 144 k-points, bands at 4 k-points): 11 s on 4 vCPUs (AMD EPYC).", "Our DFT code, r²SCAN DFPT Γ-point phonons, permittivity and Born charges with their ground state (10 atoms, 80 k-points, further k-points of its own for the field's response): 34 s on 16 vCPUs (AMD EPYC).", "pydefect, finite-size charge corrections, 8 runs: 2 to 3 s each on 4 vCPUs (AMD EPYC), summing to 18 s.", "Its runs, timed or not, include those on the perfect crystal, and any on an element, but not those behind its hull of competing phases."]}}